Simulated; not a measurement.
{"formula": "Sc2HfRh5Si2", "space_group": "P4/mbm", "property": "electric field gradients and quadrupole couplings", "method": {"name": "r²SCAN", "program": "dft", "known_error": "In our tests on 74 crystals, 83 quadrupole couplings of various elements lay typically 10% from the measured ones, and within 25% four times in five, though small ones can be far off."}, "notes": ["The gradients are for atoms at rest. Vzz is the tensor's principal value of largest size. A coupling is the size of eQVzz/h, for the isotope's tabulated quadrupole moment Q (Stone, IAEA, INDC(NDS)-0833, 2021). A site's number counts its element's sites in the structure's order.", "Spin–orbit coupling is left out, which can move the gradients at and beside Hf. In our tests it moved some heavy elements' by next to nothing, and Bi's in Bi₂Se₃ by over half."], "caution": "Some of these results are doubtful; see the notes after them.", "structure": {"cell": {"a": 9.456, "c": 3.498}, "sites": [["Sc", "4g", 0.1725, 0.6725, 0], ["Hf", "2a", 0, 0, 0], ["Rh", "2c", 0, 0.5, 0.5], ["Rh", "8j", 0.0712, 0.2129, 0.5], ["Si", "4g", 0.3752, 0.8752, 0]], "relaxed_in": "r²SCAN", "starting_structure": "a calculated one from the Alexandria database"}, "values": {"sites": {"Sc": {"Vzz_1e21_V_per_m2": 1.21, "asymmetry": 0.98, "isotope": "45Sc", "quadrupole_coupling_size_MHz": 6.41, "highest_NQR_line_MHz": 1.23}, "Hf": {"Vzz_1e21_V_per_m2": -6.05, "asymmetry": 0.0, "isotope": "177Hf", "quadrupole_coupling_size_MHz": 493, "highest_NQR_line_MHz": 106}, "Rh1": {"Vzz_1e21_V_per_m2": 4.69, "asymmetry": 0.02}, "Rh2": {"Vzz_1e21_V_per_m2": 5.95, "asymmetry": 0.87}, "Si": {"Vzz_1e21_V_per_m2": -1.72, "asymmetry": 0.08}}}, "ground_state": {"method": "r²SCAN", "program": "dft", "energy_above_hull_meV_per_atom": 13, "magnetic_order": "none"}, "notes_on_the_results": {"notes": ["At Hf, Rh1, Rh2 and Si, a coarser mesh of k-points may change the gradient by up to a quarter, or by 0.04 × 10²¹ V/m² where it is small.", "Where the asymmetry is near 1, Vzz's sign and axis say little."]}, "run_times": {"this_property": ["r²SCAN single point with electric field gradients, 2 runs (20 atoms): 13 s (576 k-points) and 20 s (288 k-points) on 16 vCPUs."]}}